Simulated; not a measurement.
{"formula": "CsNaSn2I6", "space_group": "R3", "property": "Bader charges", "method": {"name": "r²SCAN+rVV10, with Bader's analysis of the density", "program": "our DFT code", "known_error": "In our tests on over 100 crystals, our DFT code's and VASP's mean charges of an element differed by 0.01 e in the median, and by about 0.3 e at most, in perchlorates, where our DFT code's match a calculation with all the electrons."}, "notes": ["A Bader charge is not an oxidation state: in a salt it's usually smaller, and in an alloy it also counts how the atoms share the space.", "Our own script averages the atoms' charges, and gives any maximum of the density on a bond between two like atoms of a non-metal or metalloid to those atoms.", "The values leave out spin–orbit coupling.", "The remaining notes are on the crystal's structure and ground state.", "The gap of a halide in r²SCAN+rVV10 is typically 25 to 35% too narrow, by our tests.", "With spin–orbit coupling a gap in r²SCAN+rVV10 is usually too narrow, so it needn't be nearer the real one than the gap without."], "values": {"mean_charges_e": {"Cs": 0.84, "Na": 0.88, "Sn": 0.98, "I": -0.61}, "mean_basin_volumes_Å3": {"Cs": 42.7, "Na": 11.2, "Sn": 25.3, "I": 54.5}}, "structure": {"cell": {"a": 8.351, "c": 21.812}, "sites": [["Cs", "3a", 0, 0, 0], ["Na", "3a", 0, 0, 0.4666], ["Sn", "3a", 0, 0, 0.267], ["Sn", "3a", 0, 0, 0.7781], ["I", "9b", 0.0055, 0.5657, 0.0322], ["I", "9b", 0.0316, 0.3402, 0.861]], "relaxed_in": "r²SCAN+rVV10", "starting_structure": "a calculated one from the Alexandria database"}, "ground_state": {"method": "r²SCAN+rVV10", "program": "our DFT code", "energy_above_hull_meV_per_atom": 54, "magnetic_order": "none"}, "run_times": {"this_property": ["Our DFT code, r²SCAN+rVV10 single point with Bader charges (10 atoms, 98 k-points): 59 s on 4 vCPUs (Intel Xeon)."]}}